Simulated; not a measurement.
{"formula": "GdNi4As2", "space_group": "P4_2/mnm", "property": "magnetic ground state among collinear orders", "method": {"name": "r²SCAN", "program": "dft", "known_error": "On compounds whose moments are Gd's in our tests, it told rightly whether a magnet has a net moment or is an antiferromagnet in 74 of 88, and gave a net moment to 14 of the 68 antiferromagnets. Its competing phases and elements may have used one too. Put on one zero, their energies agreed within 0.13 meV per atom in nine of ten, but about one magnetic run in fifty ended in another state."}, "notes": ["The moments are spins alone, and a site's is that within a sphere whose radius is about 0.4 of its atom's shortest bond.", "r²SCAN can choose the wrong magnetic order in a metal."], "caution": "Some of these results are doubtful; see the notes after them.", "structure": {"cell": {"a": 7.253, "c": 3.731}, "sites": [["Gd", "2a", 0, 0, 0], ["Ni", "8i", 0.153, 0.5872, 0], ["As", "4f", 0.2812, 0.2812, 0]], "relaxed_in": "r²SCAN", "starting_structure": "a calculated one from the Open Quantum Materials Database"}, "values": {"magnetic_order": "antiferromagnetic", "kind_of_order_is_decided_in_this_method": true, "net_moment_μB_per_formula_unit": 0.0, "site_moments_μB": {"Gd": [7.04, -7.04], "Ni": [0.06, -0.06]}, "list_of_orders": [{"order": "spins opposed in half of the Gd–Gd pairs at 3.73 Å, 3/4 at 5.46 Å and none at 7.25 Å", "energy_meV_per_magnetic_atom": -3.9}, {"order": "the ground state's order (spins opposed in none of the Gd–Gd pairs at 3.73 Å, all at 5.46 Å and none at 7.25 Å)", "energy_meV_per_magnetic_atom": -3.1}, {"order": "spins opposed in none of the Gd–Gd pairs at 3.73 Å, half at 5.46 Å and half at 7.25 Å", "energy_meV_per_magnetic_atom": -1.4}, {"order": "spins opposed in all of the Gd–Gd pairs at 3.73 Å, half at 5.46 Å and half at 7.25 Å", "energy_meV_per_magnetic_atom": -0.4}, {"order": "parallel spins", "energy_meV_per_magnetic_atom": 0}]}, "ground_state": {"method": "r²SCAN", "program": "dft", "energy_above_hull_meV_per_atom": 15}, "notes_on_the_results": {"notes": ["By their coarse meshes of k-points, the list's energies can be several meV off.", "Spins are parallel out to 3.73 Å, and opposed in all of the Gd–Gd pairs at 5.46 Å and in none at 7.25 Å. The spins form alternating (100) layers, 3.6 Å apart.", "This is the lowest state found from eight collinear starts. The list's distances and energies, per Gd, are from rougher runs with fewer k-points, on the structure relaxed from parallel spins. With the full k-points, and relaxed only where that promised a gain, this state lies 5.1 meV per Gd below parallel spins. Relaxing this order promised next to no gain, so its structure is the one to which the parallel start relaxed. The order that is lowest in the list ends 2.8 meV per Gd above this one. The list leaves out further states, from +1.9 up.", "By our own fit to the orders' energies, the couplings compete. So a non-collinear order, which this search leaves out, may be lower."]}}